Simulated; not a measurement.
{"formula": "LiZn13", "space_group": "Fm-3c", "property": "electric field gradients and quadrupole couplings", "method": {"name": "r²SCAN", "program": "dft", "known_error": "In our tests on 74 crystals, 83 quadrupole couplings of various elements lay typically 10% from the measured ones, and within 25% four times in five, though small ones can be far off."}, "notes": ["The gradients are for atoms at rest. Vzz is the tensor's principal value of largest size. A coupling is the size of eQVzz/h, for the isotope's tabulated quadrupole moment Q (Stone, IAEA, INDC(NDS)-0833, 2021). A site's number counts its element's sites in the structure's order."], "structure": {"cell": {"a": 12.029}, "sites": [["Li", "8a", 0.25, 0.25, 0.25], ["Zn", "8b", 0, 0, 0], ["Zn", "96i", 0, 0.1193, 0.1807]], "relaxed_in": "r²SCAN", "starting_structure": "a calculated one from the Materials Project"}, "values": {"sites": {"Li": {"Vzz_1e21_V_per_m2": 0.0}, "Zn1": {"Vzz_1e21_V_per_m2": 0.0}, "Zn2": {"Vzz_1e21_V_per_m2": -3.3, "asymmetry": 0.23, "Vzz_axis": "at 37° to its shortest bond (to Zn)", "isotope": "67Zn", "quadrupole_coupling_size_MHz": 9.74, "highest_NQR_line_MHz": 2.89}}}, "ground_state": {"method": "r²SCAN", "program": "dft", "energy_above_hull_meV_per_atom": 0, "magnetic_order": "none"}, "run_times": {"this_property": ["r²SCAN single point with electric field gradients (28 atoms, 6×6×6 k-mesh): 17 s on 16 vCPUs (AMD EPYC).", "r²SCAN single point with electric field gradients (28 atoms, 5×5×5 k-mesh): 21 s on 4 vCPUs (AMD EPYC).", "Together these used 5.9 vCPU-minutes."]}}